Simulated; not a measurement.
{"formula": "Bi7O5F11", "space_group": "C2", "property": "the gap in a hybrid whose share of exact exchange follows the crystal's screening", "method": {"name": "a dielectric-dependent hybrid, starting from the crystal as relaxed in r²SCAN", "program": "dft", "run_in": "DD-r²SCANH with spin–orbit coupling", "in_general": "DD-r²SCANH is r²SCAN with a share 1/ε∞ of exact exchange at every range. Elements beyond Ni bring spin–orbit coupling, except beside some lanthanides. Zero-point motion, narrowing wide gaps by up to 1 eV, is omitted. Allowing for both, over 39 solids (Riemelmoser et al., 2026, Nat. Commun. 17, 8323) its mean error was 0.1 eV for gaps under 4.5 eV and 0.4 above. HSE06 rivals it only below 2 eV. The DFT code gives the permittivity and the levels, and our own scripts find the band edges among them.", "caveats": ["This hybrid has no fitted number, but its authors chose r²SCAN as its base by agreement with measured band gaps, and this crystal may have been among those compared."]}, "notes": ["The DFT code calculated the crystal as relaxed in r²SCAN, with no atom moved, in the dielectric-dependent hybrid DD-r²SCANH, which here is r²SCAN with 25.3% exact exchange at every range."], "structure": {"cell": {"a": 13.547, "b": 5.536, "c": 9.178, "beta": 95.73}, "sites": [["Bi", "2a", 0, 0, 0], ["Bi", "4c", 0.0693, 0.6078, 0.7119], ["Bi", "4c", 0.1251, 0.0232, 0.4206], ["Bi", "4c", 0.193, 0.5953, 0.1392], ["O", "2b", 0, 0.8096, 0.5], ["O", "4c", 0.0573, 0.8233, 0.2257], ["O", "4c", 0.107, 0.7295, 0.9499], ["F", "2b", 0, 0.3037, 0.5], ["F", "4c", 0.0578, 0.3321, 0.2169], ["F", "4c", 0.1418, 0.972, 0.6918], ["F", "4c", 0.179, 0.2434, 0.981], ["F", "4c", 0.1894, 0.6587, 0.4643], ["F", "4c", 0.2439, 0.9671, 0.2419]], "relaxed_in": "r²SCAN", "starting_structure": "a measured one from the Crystallography Open Database"}, "values": {"band_gap_by_DD-r²SCANH_in_eV": 5.79, "excess_of_the_least_direct_gap_over_the_band_gap_by_DD-r²SCANH_in_eV": 0.04, "electronic_permittivity_by_r²SCAN": 3.95}, "notes_on_the_results": {"notes": ["That share is the inverse of the electronic permittivity, which by perturbation theory in r²SCAN is 3.95, the mean of the principal values 3.67, 3.93 and 4.24.", "Band gap in DD-r²SCANH, with spin–orbit coupling: 5.79 eV, indirect, from a point near k = (0.75, 0, 0.33) to a point near k = (0.83, 0, −0.33). At their nearest, the two edges' k-points lie 0.19 Å⁻¹ apart. The least direct gap is 5.83 eV, at the zone-boundary point k = (1, 0, 0). Without the coupling the band gap is 6.39 eV, and direct. The change that the coupling makes was found on a coarser k-mesh. Here k is in the reciprocal axes of the conventional cell."]}, "run_times": {"this_calculation": ["r²SCAN DFPT permittivity and Born charges with their ground state (23 atoms, 30 k-points, further k-points of its own for the field's response): 25 s on 16 vCPUs (AMD EPYC).", "r²SCAN-based global hybrid single point with band energies, 2 runs (23 atoms): 1.8 min (15 k-points, bands at 8 k-points) and 2.1 min (24 k-points, bands at 6 k-points) on 16 vCPUs (AMD EPYC).", "r²SCAN-based global hybrid+SOC single point with band energies (23 atoms, 15 k-points, bands at 4 k-points): 4.4 min on 32 vCPUs (AMD EPYC).", "Together these used 3.5 vCPU-hours."]}}